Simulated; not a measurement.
{"formula": "B2AsP", "space_group": "P-4m2", "property": "point defect", "of": {"defect": "As on P's site"}, "method": {"name": "HSE06 supercell at one k-point, with the atoms held where r²SCAN left them after a search in PBEsol, and corrected for its size", "program": "VASP 6.6.1, with our DFT code for the band gap and the permittivities, and pydefect 0.10.1 for the correction"}, "notes": ["Charges from +2 to −2 were calculated, in a supercell of 68 atoms whose images lie 9.9 Å apart. There, at one mean-value k-point, away from Γ, VASP relaxed 15 defect structures with PBEsol, and then, with r²SCAN, the best at each charge that the defect held. A relaxation stops, often at its first step in the second functional, once it is predicted to gain under 4 meV more in the first or 8 meV in the second, and that gain is counted. One that runs out of steps may have up to 50 meV left. The size correction (after Kumagai and Oba) uses a static permittivity of 9.1 to 9.2 by axis.", "VASP then ran HSE06 on one of the defect's structures and on the perfect cell, with the atoms held. Those are the states that were stable in r²SCAN or might become so, and the hybrid hasn't tested any other charge. The valence-band top is the perfect cell's highest level, moved by r²SCAN's step from its k-point to the true top, and the gap of 1.8 eV is HSE06's by our DFT code.", "An electron that might trap itself beside it wasn't sought. Only the nearest neighbours are listed, so longer bonds may be left out.", "The remaining notes are on the crystal's structure and ground state.", "The gap in r²SCAN is typically 20 to 30% too narrow, by our tests."], "structure": {"cell": {"a": 3.293, "c": 4.661}, "sites": [["B", "2g", 0, 0.5, 0.2624], ["As", "1a", 0, 0, 0], ["P", "1c", 0.5, 0.5, 0.5]], "relaxed_in": "r²SCAN", "starting_structure": "a calculated one from the Alexandria database"}, "values": {"host_band_gap_eV": 1.8, "stable_charges": [0], "transition_levels": []}, "ground_state": {"method": "r²SCAN", "program": "our DFT code", "energy_above_hull_meV_per_atom": 29, "magnetic_order": "none"}, "notes_on_the_results": {"notes": ["The defect is neutral at every Fermi level, with no level found in the gap. No positive state was found to be stable in the gap. No negative state was found to be stable in the gap.", "Counting from the valence-band top, the study from r²SCAN's energies, in the same gap, has no level in the gap.", "At a charge of 0, it has 4 B at 2.06 Å, where P had 4 B at 1.98 Å."], "on_the_method": {"known_error": "This sort of defect wasn't checked systematically, but donors' levels deeper than 0.1 eV were 0.3 eV from measured ones on average, and anion vacancies' 0.5 eV."}}, "run_times": {"this_property": ["Our DFT code, r²SCAN single point (4 atoms, 245 k-points): 5 s on 4 vCPUs (Intel Xeon).", "Our DFT code, HSE06 single point with band energies (4 atoms, 256 k-points, bands at 3 k-points): 16 s on 16 vCPUs (Intel Xeon).", "Our DFT code, r²SCAN single point with band energies (4 atoms, 567 k-points, bands at 4 k-points): 7 s on 4 vCPUs (Intel Xeon).", "Our DFT code, r²SCAN DFPT Γ-point phonons, permittivity and Born charges with their ground state (4 atoms, 490 k-points, 1,690-point k-mesh for the density and further k-points of its own for the field's response): 53 s on 4 vCPUs (AMD EPYC).", "pydefect, finite-size charge corrections, 12 runs: 2 to 3 s each on 4 vCPUs (AMD EPYC), summing to 31 s.", "Its runs, timed or not, include those on the perfect crystal, and the semilocal search for the defect's structures."]}}